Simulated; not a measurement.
{"title": "The residual resistivity of ZrSi2 (C49) with N between the sites, 5.9 for each 100 of all its sites", "composition, at.%": {"Zr": 31.5, "Si": 63.0, "N": 5.6}, "the perfect crystal": "ZrSi2 (C49), Cmcm (63)", "series": ["The residual resistivity of ZrSi2 (C49) with N between the sites", "The residual resistivity of ZrSi2 (C49) with defects, about 6 for each 100 of all the crystal's sites", "The residual resistivity of conductors with N between the sites, about 6 for each 100 of all the crystal's sites"], "method": "The Kubo–Greenwood formula, summed by our own script on the levels and velocities of plane-wave PAW DFT in VASP 6.6.1, in r²SCAN, PBEsol and LDA, all on structures that PBEsol relaxed at 520 eV on 2×2×2 k-points. Each method has one self-consistent run on each cell, on 8 other inequivalent k-points, at 400 eV, with a Gaussian smearing of 0.1 eV and the PBE PAW datasets N, Si and Zr_sv. The runs have no spin, and no moments were tried. A periodic cell conducts perfectly by itself, so each one's conductivity, as a mean over directions, was summed with an added scattering rate η of 0.1 to 0.5 eV (a Lorentzian's half width), and fitted to 1/(ρ + aη) + cη. The result is the cells' mean ρ, and the extrapolation is our own. The atoms are at rest, so it leaves out phonons, as well as grain boundaries, surfaces, spin–orbit coupling and localisation beyond the cell.", "structures found by": "Three supercells of different shapes each had 68 Zr and 136 Si sites. In each, 12 N atoms were put at random, but at least 2.45 Å apart, on images of one place. That place is the lowest that the learned potential PET-MAD found for a lone one, by relaxing it from 8 holes and points between neighbours. Each cell was shaken and relaxed on PET-MAD, and PBEsol then relaxed its atoms and its cell. The disorder is frozen in, and wasn't annealed. We didn't calculate whether the crystal would hold so much, or would hold it in this form, so a real film may instead have other defects, clusters or a second phase.", "our tests": "We compared about 680 of our results with about 3 defects for each 100 sites, in PBEsol, with the dilute limit by another method and program, which they needn't match exactly. In hosts with ample carriers, about 530 defects with no spin gave a median of 0.99 times that limit, with four fifths between 0.78 and 1.22 times, and all between 0.3 and 2.5. Another 70 weak scatterers, whose limit is under 5 µΩ·cm, gave 0.8 to 2.3 times, and 34 that were run with spin 0.2 to 1.9. In semimetals and other hosts with few carriers, 46 gave 0.1 to 3.3 times. That leaves out the cases that we call unresolved and ten whose guests lay in another place, and no larger amount was compared. The functionals share these errors, so their spread is no bound on them.", "lab check": "This method narrowly passed its lab check on crystals. r²SCAN (or PBEsol, for three with moments) was off by a factor of 1.32 on average, where our limit for passing is 1.35, against the measured residual resistivities of 21 crystals with 2 to 26% of vacancies or solutes. It gave 0.6 to 1.3 times the measured value, but 3.5 times for one nitride whose perfect crystal is unstable. It put in the right order all ten pairs that differ only in amount, and whose measured values differ by over 20%. None had interstitials or exchanged atoms, and none was of NiAl, TiN, Ru, Mo, Rh or Ir.", "results": {"r²SCAN": {"the same from each cell alone, µΩ·cm": [129, 123, 108], "the same from η of 0.2 to 0.6 eV, µΩ·cm": 136, "the same for the perfect crystal, which should give zero, µΩ·cm": 5.4, "states at the Fermi level, per eV and atom": 0.24, "the perfect crystal's states there": 0.2}, "PBEsol": {"the same from each cell alone, µΩ·cm": [126, 105], "the same from η of 0.2 to 0.6 eV, µΩ·cm": 131, "the same for the perfect crystal, which should give zero, µΩ·cm": 6.1, "states at the Fermi level, per eV and atom": 0.27, "the perfect crystal's states there": 0.23}, "LDA": {"the same from each cell alone, µΩ·cm": [127, 115, 104], "the same from η of 0.2 to 0.6 eV, µΩ·cm": 131, "the same for the perfect crystal, which should give zero, µΩ·cm": 6.3, "states at the Fermi level, per eV and atom": 0.27, "the perfect crystal's states there": 0.23}}, "the methods' range, as % of their mean": 3, "the resistivity over the number of defects for each 100 of all the sites, µΩ·cm": {"r²SCAN": 20, "PBEsol": 20, "LDA": 20}, "each element's rough share of the states at the Fermi level within the atoms' spheres, in r²SCAN, %": {"Zr": 62, "Si": 34, "N": 4}, "the relaxed cells, in PBEsol": {"density, g/cm³": 4.92, "the perfect crystal's density, g/cm³": 5.0, "swelling over the perfect crystal with as many sites, % by volume (unsure by 0.5 points or more)": 3.4, "a guest's mean number of host atoms within 1.25 times its distance from the second nearest": {"Si": 2.0, "Zr": 2.1}, "the largest principal strain of any cell against the perfect crystal, at equal volumes, % (unsure by up to 2 points)": 2.2, "rms move of the atoms from their sites, Å": 0.08, "shortest and typical distance from an atom of the first element to the nearest of the second, Å": {"N–N": [3.64, 3.86], "N–Zr": [2.12, 2.19], "N–Si": [1.74, 1.78], "Zr–Zr": [3.38, 3.59], "Zr–Si": [2.6, 2.67], "Si–Si": [2.36, 2.54]}}, "the first cell": {"vectors, Å": [[0.002, -14.875, -0.006], [3.633, -0.006, -14.956], [14.564, -0.001, 3.747]], "atoms, Å": [["N", 12.73, -6.9, -4.65], ["N", 9.06, -6.86, -4.67], ["N", 3.63, -0.63, -14.01], ["N", 3.67, -0.7, -2.84], ["N", 7.41, -0.61, -13.96], ["N", 5.42, -6.83, -4.67], ["N", 5.45, -8.1, -14.01], ["N", 12.73, -6.76, -8.45], ["N", 10.89, -0.65, 0.91], ["N", 1.81, -8.12, -2.83], ["N", 16.46, -6.85, -4.66], ["N", 14.44, -0.6, -10.24], ["Si", 5.49, -14.07, -12.05], ["Si", 5.43, -0.72, -13.97], ["Si", 5.46, -11.23, -13.98], ["Si", 5.44, -3.73, -12.1], ["Si", 3.67, -6.72, -4.74], ["Si", 3.67, -8.42, -6.58], ["Si", 3.65, -3.77, -6.57], ["Si", 3.64, -11.21, -4.71], ["Si", 3.71, -6.49, -0.91], ["Si", 3.6, -8.16, -2.77], ["Si", 3.68, -3.78, -2.83], ["Si", 3.63, -11.19, -0.95], ["Si", 7.3, -6.58, -12.07], ["Si", 7.26, -8.1, -13.99], ["Si", 7.26, -3.76, -13.97], ["Si", 7.29, -11.18, -12.13], ["Si", 5.47, -14.11, -8.41], ["Si", 5.46, -0.8, -10.21], ["Si", 5.48, -11.21, -10.27], ["Si", 5.46, -3.72, -8.42], ["Si", 5.49, -14.07, -4.76], ["Si", 5.49, -0.79, -6.59], ["Si", 5.47, -11.2, -6.54], ["Si", 5.46, -3.69, -4.7], ["Si", 5.53, -13.98, -0.95], ["Si", 5.46, -0.75, -2.82], ["Si", 5.45, -11.16, -2.8], ["Si", 5.44, -3.67, -0.91], ["Si", 9.16, -14.01, -12.07], ["Si", 5.55, -0.68, 0.97], ["Si", 5.46, -11.14, 0.93], ["Si", 9.11, -3.69, -12.13], ["Si", 7.32, -6.67, -8.47], ["Si", 7.3, -8.21, -10.27], ["Si", 7.29, -3.75, -10.26], ["Si", 7.29, -11.18, -8.41], ["Si", 7.26, -6.74, -4.69], ["Si", 7.27, -8.28, -6.63], ["Si", 7.3, -3.73, -6.56], ["Si", 7.27, -11.19, -4.69], ["Si", 7.29, -6.65, -0.86], ["Si", 7.24, -8.25, -2.7], ["Si", 7.29, -3.7, -2.78], ["Si", 7.25, -11.13, -0.95], ["Si", 10.9, -6.69, -12.18], ["Si", 7.25, -8.23, 0.94], ["Si", 7.28, -3.7, 0.95], ["Si", 10.91, -11.13, -12.15], ["Si", 9.12, -14.13, -8.4], ["Si", 9.15, -0.78, -10.27], ["Si", 9.11, -11.16, -10.29], ["Si", 9.13, -3.7, -8.44], ["Si", 9.08, -14.1, -4.69], ["Si", 9.1, -0.79, -6.54], ["Si", 9.09, -11.18, -6.54], ["Si", 9.09, -3.68, -4.68], ["Si", 9.06, -14.04, -1.01], ["Si", 9.03, -0.76, -2.84], ["Si", 9.08, -11.17, -2.79], ["Si", 9.08, -3.69, -0.91], ["Si", 12.67, -13.94, -12.16], ["Si", 9.09, -0.68, 0.92], ["Si", 9.09, -11.12, 0.93], ["Si", 12.77, -3.67, -12.17], ["Si", 10.94, -6.73, -8.46], ["Si", 10.89, -8.28, -10.36], ["Si", 10.95, -3.68, -10.3], ["Si", 10.92, -11.17, -8.4], ["Si", 10.87, -6.79, -4.65], ["Si", 10.88, -8.37, -6.57], ["Si", 10.92, -3.69, -6.55], ["Si", 10.91, -11.19, -4.67], ["Si", 10.91, -6.67, -0.89], ["Si", 10.91, -8.28, -2.71], ["Si", 10.89, -3.73, -2.82], ["Si", 10.92, -11.15, -0.94], ["Si", 10.95, -6.67, 2.78], ["Si", 10.95, -8.22, 0.94], ["Si", 10.93, -3.77, 0.91], ["Si", 10.95, -11.13, 2.8], ["Si", 12.7, -14.02, -8.33], ["Si", 12.67, -0.68, -10.26], ["Si", 12.74, -11.14, -10.29], ["Si", 12.75, -3.63, -8.45], ["Si", 12.72, -14.1, -4.68], ["Si", 12.72, -0.76, -6.51], ["Si", 12.73, -11.19, -6.55], ["Si", 12.72, -3.65, -4.65], ["Si", 12.75, -14.04, -1.01], ["Si", 12.74, -0.77, -2.83], ["Si", 12.74, -11.18, -2.8], ["Si", 12.72, -3.68, -0.94], ["Si", 12.76, -13.97, 2.78], ["Si", 12.72, -0.72, 0.88], ["Si", 12.77, -11.15, 0.93], ["Si", 12.77, -3.72, 2.8], ["Si", 14.52, -6.75, -8.46], ["Si", 14.62, -8.29, -10.36], ["Si", 14.56, -3.78, -10.27], ["Si", 14.57, -11.17, -8.41], ["Si", 14.58, -6.8, -4.65], ["Si", 14.6, -8.38, -6.58], ["Si", 14.52, -3.71, -6.52], ["Si", 14.56, -11.2, -4.69], ["Si", 14.52, -6.59, -0.94], ["Si", 14.56, -8.28, -2.75], ["Si", 14.55, -3.71, -2.77], ["Si", 14.57, -11.19, -0.97], ["Si", 14.5, -6.51, 2.82], ["Si", 14.58, -8.13, 0.91], ["Si", 14.56, -3.72, 0.92], ["Si", 14.58, -11.19, 2.81], ["Si", 16.37, -14.06, -8.32], ["Si", 16.4, -0.71, -10.23], ["Si", 16.39, -11.15, -10.29], ["Si", 16.38, -3.7, -8.38], ["Si", 16.38, -14.1, -4.67], ["Si", 16.39, -0.79, -6.46], ["Si", 16.39, -11.2, -6.56], ["Si", 16.34, -3.69, -4.64], ["Si", 1.8, -14.06, -4.76], ["Si", 1.78, -0.79, -6.58], ["Si", 1.83, -11.23, -6.59], ["Si", 1.82, -3.7, -4.67], ["Si", 1.8, -13.99, -0.96], ["Si", 1.84, -0.74, -2.86], ["Si", 1.81, -11.25, -2.85], ["Si", 1.79, -3.72, -0.93], ["Si", 3.57, -6.62, -12.09], ["Si", 3.64, -8.13, -13.99], ["Si", 3.61, -3.75, -14.01], ["Si", 3.65, -11.17, -12.13], ["Si", 3.66, -6.77, -8.42], ["Si", 3.67, -8.31, -10.32], ["Si", 3.59, -3.77, -10.24], ["Si", 3.66, -11.22, -8.43], ["Zr", 5.43, -5.84, -13.98], ["Zr", 5.49, -9.06, -12.02], ["Zr", 3.65, -13.35, -6.57], ["Zr", 3.64, -1.59, -4.84], ["Zr", 3.65, -13.31, -2.82], ["Zr", 3.54, -1.59, -0.87], ["Zr", 7.31, -13.29, -14.01], ["Zr", 7.25, -1.59, -12.02], ["Zr", 5.42, -5.9, -10.27], ["Zr", 5.48, -9.06, -8.44], ["Zr", 5.51, -5.89, -6.69], ["Zr", 5.44, -9.08, -4.67], ["Zr", 5.55, -5.83, -2.7], ["Zr", 5.36, -8.99, -0.91], ["Zr", 5.47, -5.84, 0.98], ["Zr", 9.06, -9.01, -12.16], ["Zr", 7.31, -13.33, -10.26], ["Zr", 7.32, -1.58, -8.42], ["Zr", 7.3, -13.32, -6.57], ["Zr", 7.24, -1.56, -4.69], ["Zr", 7.27, -13.29, -2.84], ["Zr", 7.24, -1.51, -0.91], ["Zr", 7.28, -13.24, 0.92], ["Zr", 10.97, -1.5, -12.17], ["Zr", 9.16, -5.86, -10.29], ["Zr", 9.11, -9.03, -8.43], ["Zr", 9.17, -5.87, -6.66], ["Zr", 9.07, -9.08, -4.66], ["Zr", 9.09, -5.86, -2.69], ["Zr", 9.08, -9.01, -0.91], ["Zr", 9.11, -5.86, 0.97], ["Zr", 12.75, -9.0, -12.17], ["Zr", 10.93, -13.27, -10.25], ["Zr", 10.95, -1.53, -8.4], ["Zr", 10.9, -13.31, -6.52], ["Zr", 10.89, -1.55, -4.66], ["Zr", 10.9, -13.31, -2.81], ["Zr", 10.89, -1.56, -1.09], ["Zr", 10.91, -13.25, 0.93], ["Zr", 14.67, -1.58, -12.11], ["Zr", 12.73, -5.84, -10.45], ["Zr", 12.74, -9.06, -8.42], ["Zr", 12.71, -5.83, -6.49], ["Zr", 12.74, -9.09, -4.68], ["Zr", 12.72, -5.85, -2.73], ["Zr", 12.77, -9.02, -0.92], ["Zr", 12.74, -5.86, 0.93], ["Zr", 12.85, -8.99, 2.78], ["Zr", 14.54, -13.25, -10.29], ["Zr", 14.61, -1.55, -8.29], ["Zr", 14.55, -13.32, -6.53], ["Zr", 14.54, -1.56, -4.66], ["Zr", 14.55, -13.33, -2.83], ["Zr", 14.55, -1.53, -0.93], ["Zr", 14.56, -13.32, 0.9], ["Zr", 14.55, -1.56, 2.67], ["Zr", 16.34, -5.88, -10.25], ["Zr", 16.42, -9.04, -8.43], ["Zr", 16.23, -5.88, -6.62], ["Zr", 16.4, -9.11, -4.69], ["Zr", 1.79, -5.88, -6.44], ["Zr", 1.82, -9.1, -4.82], ["Zr", 1.85, -5.84, -2.79], ["Zr", 1.81, -9.1, -0.93], ["Zr", 3.63, -13.27, -14.0], ["Zr", 3.63, -1.6, -12.01], ["Zr", 3.64, -13.34, -10.28], ["Zr", 3.63, -1.58, -8.39]]}, "run_times": ["relaxations with the learned potential PET-MAD, and not DFT, 5 runs (55 to 216 atoms): 17 to 41 s each on 4 vCPUs (AMD EPYC, Intel Xeon).", "PBEsol relaxation, in VASP, 4 runs (204 to 216 atoms): 2,226 to 7,851 s each on 32 vCPUs (AMD EPYC, Intel Xeon).", "r²SCAN single point with optical matrix elements, in VASP, 6 runs (204 to 216 atoms): 1,376 to 5,470 s each on 32 vCPUs (AMD EPYC, Intel Xeon).", "PBEsol single point with optical matrix elements, in VASP, 6 runs (204 to 216 atoms): 1,700 to 2,676 s each on 32 vCPUs (AMD EPYC).", "LDA single point with optical matrix elements, in VASP, 6 runs (204 to 216 atoms): 1,351 to 5,963 s each on 32 vCPUs (AMD EPYC, Intel Xeon)."]}